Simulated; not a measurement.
{"formula": "NaYbS2", "space_group": "R-3m", "property": "a calculation that gave no result", "of": "relaxed structure and ground state", "method": {"name": "OFR2", "program": "VASP 6.6.1", "in_general": "The crystal is relaxed with density functional theory in VASP, a plane-wave PAW code, using OFR2, a meta-GGA functional that takes the density's Laplacian in place of the orbitals' kinetic energy, with spin. DFT starts from a learned potential's guess (PET-MAD or PET-OMat) where that lies near the starting structure, and from the starting structure too where the guess goes far. A few collinear magnetic orders are tried wherever a moment survives, and the relaxation keeps the starting symmetry unless such an order lowers it. All this is at 0 K, for perfectly ordered crystals, without zero-point energy, spin–orbit coupling, a Hubbard U or long-range dispersion forces. VASP gives the energies, forces and stresses, and our own optimiser moves the atoms and the cell, with the stress corrected for the finite cutoff. In our tests 14 of 17 magnets with up to four atoms gave a result, for 4 to 38 core-hours each, and most larger ones hadn't after three hours on 16 CPUs. Its stress missed its energy's slope by enough to move the volumes of elemental H, Mn and Fe by 4 to 5%, and its forces on Zr were noisy by up to 0.08 eV/Å. Two elements that it doesn't take here converged in it to energies that seem too low by over 0.1 eV per atom, and a compound could do the same."}, "notes": ["Its times may leave out other runs that it had begun."], "structure": {"relaxed_in": null, "starting_structure": "a measured one from the Crystallography Open Database", "before_relaxation": {"space_group": "R-3m", "cell": {"a": 3.901, "c": 19.736}, "sites": [["Na", "3a", 0, 0, 0], ["Yb", "3b", 0, 0, 0.5], ["S", "6c", 0, 0, 0.2428]]}}, "notes_on_the_results": {"notes": ["The electrons did not reach self-consistency."]}, "run_times": {"this_calculation": ["VASP, OFR2 single point (4 atoms, 64 k-points, spin-polarised, light settings): 3.0 min on 4 vCPUs (AMD EPYC).", "The learned potential PET-OMat, finite-difference Hessian to precondition DFT's relaxation (4 atoms): 10 s on 4 vCPUs (Intel Xeon).", "VASP, OFR2 relaxation, with its SCF unconverged, 2 runs (4 atoms, 242 k-points, spin-polarised): 30 min to 2.6 h each on 16 vCPUs.", "VASP, check of an input that wasn't run, unfinished: 2 s on 16 vCPUs (Intel Xeon).", "Together these used 50 vCPU-hours."]}}